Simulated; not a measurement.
{"formula": "Cu2In2Te3S", "space_group": "C2", "property": "Pockels effect", "method": {"name": "r²SCAN perturbation theory for χ⁽²⁾, the Raman tensors and the Born charges, and r²SCAN+rVV10 finite displacements for the vibrations at Γ, in a clamped cell at 0 K and at low optical frequency", "program": "The DFT code, with our own scripts for combining those by Veithen, Gonze and Ghosez's formula", "known_error": "The error of these figures isn't known, since our tests against measurement counted no such run."}, "notes": ["Copper's filled 3d levels lie too high in r²SCAN, which often makes the gap far too narrow, so the electrons' response may be several times too large.", "The values leave out spin–orbit coupling.", "The remaining notes are on the crystal's structure and ground state.", "r²SCAN+rVV10 puts Cu's and Ag's filled d levels too high, so such a compound's gap is typically 0.6 to 1.1 eV too narrow, and can close.", "With spin–orbit coupling a gap in r²SCAN+rVV10 is usually too narrow, so it needn't be nearer the real one than the gap without."], "caution": "Some of these results are doubtful; see the notes after them.", "structure": {"cell": {"a": 13.473, "b": 6.014, "c": 6.04, "beta": 116.6}, "sites": [["Cu", "4c", 0.1131, 0, 0.8351], ["In", "4c", 0.1203, 0.4564, 0.3844], ["Te", "2a", 0, 0.759, 0], ["Te", "4c", 0.2492, 0.7257, 0.7884], ["S", "2b", 0, 0.2036, 0.5]], "relaxed_in": "r²SCAN+rVV10", "starting_structure": "a calculated one from the Open Quantum Materials Database"}, "values": {"largest_r_pm_per_V": null, "largest_n3r_pm_per_V": null, "largest_n3r_over_the_permittivity_along_the_field_pm_per_V": null}, "ground_state": {"method": "r²SCAN+rVV10", "program": "dft", "energy_above_hull_meV_per_atom": 20, "magnetic_order": "none"}, "notes_on_the_results": {"notes": ["This run failed a check, so its figures are only in these notes, as calculated, and aren't given as values. In r²SCAN+rVV10 the least direct gap is only 0.43 eV, under our limit of 0.7 eV, below which a response of third order depends strongly on the gap, and may not be converged.", "The electrons' response keeps r²SCAN's own gap, which is about 0.4 eV on its k-mesh, though a mesh can miss the band edges. The cell is clamped, as above its acoustic resonances, so the part that a piezoelectric strain adds is left out.", "r in pm/V, with its electrons' and its ions' parts in brackets, and x along a, y along b and z normal to both: r₄₃ = −5.23 (−4.24, −0.99), r₃₂ = −4.90 (−4.51, −0.38), r₄₁ = −4.40 (−3.54, −0.86), r₆₃ = −4.38 (−3.66, −0.72), r₅₂ = −3.85 (−3.63, −0.22), r₁₂ = +3.31 (+2.78, +0.53), and the other independent entries are smaller.", "The largest coefficient for any polarisation of the light and direction of the field is 7.78 pm/V, for light polarised at θ = 42° from z and φ = 64° from x, and a field at θ = 37° from z and φ = 52° from x. The clamped permittivity along that field is 13.8.", "Of that coefficient, taken as positive, the electrons give +6.43 pm/V and the ions +1.36. The ions' largest parts come from the vibrations at 165 cm⁻¹ (−0.78 pm/V, with its kinetic energy 60% on Te and 33% on In), 71 cm⁻¹ (+0.78 pm/V, with 39% on Cu, 30% on Te and 23% on In) and 67 cm⁻¹ (+0.46 pm/V, with 39% on In, 31% on Te and 26% on Cu).", "The electrons' refractive index n at low frequency is 3.280 for light polarised at θ = 29° from z and φ = 0° from x; 3.366 along b; 3.454 at θ = 61° from z and φ = 180° from x (x lies along a, and z is normal to a and b). A field E changes the refractive index n by −n³rE/2.", "The product n³r reaches 283 pm/V, for about the same light and field as r.", "The ratio of n³r to the clamped permittivity along the field reaches 20.5 pm/V, for about the same light and field as r."]}, "run_times": {"this_property": ["r²SCAN DFPT Raman tensors and χ⁽²⁾ with their ground state (8 atoms, 4×4×4 k-mesh, 9×9×9 k-mesh for the density and further k-points of its own for the field's response): 37 min on 16 vCPUs (AMD EPYC).", "r²SCAN+rVV10 finite-difference Γ-point phonons with their ground state (8 atoms, 200 k-points): 3.7 min on 16 vCPUs (AMD EPYC).", "r²SCAN DFPT permittivity and Born charges with their ground state (8 atoms, 200 k-points, further k-points of its own for the field's response): 7 s on one H100 GPU.", "Together these used 11 vCPU-hours and 7 s of an H100."]}}